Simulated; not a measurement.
{"title": "Diffusion of Ag through TiN, by Ti vacancies", "series": ["Ag in conducting nitrides, on a metal's site", "Guests in TiN, on the Ti site"], "method": "Plane-wave PAW DFT in our DFT code, in a neutral periodic cell of the ideal crystal, of fixed size, at 0 K, with no zero-point energy or spin–orbit coupling. The learned potentials PET-MAD-S 1.6 and PET-OMat-S 1.0 proposed starting structures, and give none of the values. r²SCAN relaxed them with quicker settings: a 2×2×2 k-mesh, a smearing of 0.2 eV, coarser grids, larger cores for a host's late metals, and plane waves that fade out around 390 eV. r²SCAN's energies are single points at those structures, on a 6×6×6 mesh (interpolated from a coarser one) with that cutoff at 510 eV and a search for lower electronic and magnetic states, and are extrapolated from a smearing of 0.1 eV to none. PBEsol, RPBE and optB86b-vdW gave single points on the coarse mesh, with spin only where r²SCAN has moments and with those structures stretched to each one's own lattice, and take r²SCAN's correction for the mesh. HSE06 did likewise at r²SCAN's lattice, for r²SCAN's lowest form and highest saddle alone, though a hybrid on so coarse a mesh is unreliable in a conductor.", "search": "As the barrier was high, each potential led a search of its own. In the one that is kept, the potential found 4 forms and tried 32 paths between them. Over both, r²SCAN made 11 relaxations, screened the saddles that could matter by single points, and made 10 climbing-image elastic bands, from bent starts. No saddle's vibrations were calculated. The search allows one vacancy, within 5.4 Å of the guest, and at most one host atom on a wrong site, so it leaves out clusters of vacancies. This is diffusion through the perfect lattice, while in a real film grain boundaries are often much faster.", "definitions": "The migration barrier is the highest saddle of the lowest path found on which the guest can travel without end, over the defect's lowest form. The pair has to travel as a whole, so the vacancy must also get round the guest, or leave it and come back. A binding energy is positive where the two attract. The activation energies are the highest saddle over the lone guest on its site, with and without the cost of making the vacancy, and hold at low temperature while few guests are paired. But where a vacancy costs less than the binding energy, most guests on these sites are paired in equilibrium, so the one with equilibrium vacancies counts from the pair, and equals the migration barrier. Clusters aren't allowed for. A guest that prefers another sort of site has to pay that difference too. A removed host atom goes to a reservoir at either of two limits. Each is where the host meets that pure element (hexagonal close-packed Ti; N₂ gas) or, if that comes first, where the other element's vacancies cost nothing. Each method has its own limits, which are named as in r²SCAN. These are outer bounds, which ignore antisites, the host's other compounds and any that the guest would form. A relaxation volume is by how much the defect would swell a free crystal, and directions are on the conventional cell's three axes.", "known_errors": "Against measurements, the main method's activation energies with equilibrium vacancies, taken at a pure element's chemical potential or midway between the two and not at these records' narrower limits, were 51% off on average (2.25 eV, and at worst 101% too high, for Mo in MoSi₂) for 10 cases in TiC, ZrC, NbC, NiAl, MoSi₂, TiSi₂, CoSi₂ and TiN, and 9 were too high. That misses our mark for the values. The other functionals erred alike. The cell's size and the search's limits explain a part. The rest, which wasn't tested, is probably that real samples are off stoichiometry, and diffuse by clusters of defects or along boundaries. So diffusion in a real film may be many decades faster. The barrier wasn't checked apart from the other terms. In tests, a final mesh 1.6 times as dense moved 9 barriers by 0.01 eV on average (0.4% of their size, and 0.03 eV at most), and 21 vacancies' formation energies by 0.03 eV on average (1.4% of their size, and 0.13 eV at most). Cells of twice the size moved 14 barriers by 0.09 eV on average (3.0% of their size, and 0.39 eV at most), and 12 vacancies' formation energies by 0.07 eV on average (2.3% of their size, and 0.29 eV at most). VASP in our DFT code's place moved 7 barriers by 0.01 eV on average (0.3% of their size, and 0.02 eV at most), and 4 vacancies' formation energies by 0.01 eV on average (0.3% of their size, and 0.02 eV at most). The search can miss a lower path or form. Of 53 routes that a test searched again, twice as hard and with other potentials, 4 ended with a saddle or a resting form over 0.1 eV lower, and 2 with one that much higher, by up to 23% of the barrier. Binding energies are less sure in proportion. The denser mesh moved 7 of them by 0.03 eV on average (9% of their size, and 0.06 eV at most), and the larger cells moved 10 by 0.04 eV (10%, and 0.14 eV at most).", "host": {"name": "TiN", "structure": "rock salt", "space_group": "Fm-3m (225)", "r²SCAN lattice constants, Å": [4.232, 4.232, 4.232], "r²SCAN bulk modulus, GPa": 296, "supercell": "128 sites, at least 11.97 Å from their images", "formation energy, eV per atom": {"r²SCAN": -1.95, "PBEsol": -1.93, "RPBE": -1.52, "optB86b-vdW": -1.94}, "r²SCAN mean Bader charges, e": {"Ti": 1.83, "N": -1.83}, "r²SCAN chemical potentials, in eV from the pure elements'": {"Ti-rich (where N vacancies cost nothing)": {"Ti": -0.89, "N": -3.01}, "N-rich (where Ti vacancies cost nothing)": {"Ti": -3.11, "N": -0.8}}}, "values": {"migration barrier, eV": {"r²SCAN": 3.34, "PBEsol": 3.44, "RPBE": 3.06, "optB86b-vdW": 3.35, "HSE06": 3.29}, "vacancy's formation energy, eV": {"against pure Ti": {"r²SCAN": 3.11, "PBEsol": 3.63, "RPBE": 2.75, "optB86b-vdW": 3.46}, "Ti-rich (where N vacancies cost nothing)": {"r²SCAN": 2.22, "PBEsol": 2.54, "RPBE": 1.76, "optB86b-vdW": 2.52}, "N-rich (where Ti vacancies cost nothing)": {"r²SCAN": 0.0, "PBEsol": 0.0, "RPBE": 0.0, "optB86b-vdW": 0.0}}, "activation energy with equilibrium vacancies, eV": {"Ti-rich (where N vacancies cost nothing)": {"r²SCAN": 5.56, "PBEsol": 5.95, "RPBE": 4.78, "optB86b-vdW": 5.85}, "N-rich (where Ti vacancies cost nothing)": {"r²SCAN": 3.34, "PBEsol": 3.44, "RPBE": 3.06, "optB86b-vdW": 3.35}}, "binding energy of the lowest pair, eV": {"r²SCAN": 0.0, "PBEsol": 0.03, "RPBE": 0.04, "optB86b-vdW": 0.01}, "activation energy at a fixed concentration of vacancies, eV": {"r²SCAN": 3.34, "PBEsol": 3.41, "RPBE": 3.02, "optB86b-vdW": 3.34}, "r²SCAN binding energy of a pair 5.18 Å apart, eV": -0.01, "the path's highest hop that moves the guest": {"in which": "the guest moves 2.24 Å", "its top over the lowest pair, eV": {"r²SCAN": 0.56, "PBEsol": 0.56, "RPBE": 0.44, "optB86b-vdW": 0.54}}, "directions": "That barrier is for travel in all three dimensions.", "agreement": "r²SCAN, PBEsol, RPBE and optB86b-vdW put the migration barrier from 3.06 to 3.44 eV, a spread of 11% of r²SCAN's value."}, "rates": {"about": "Each is log₁₀ of a rate in s⁻¹, as ν exp(−E/kT) with that functional's energy. ν is 6.3 THz, the frequency in a sine-shaped well of the limiting hop's r²SCAN height, length and mass. That leaves out the entropy and the number of equivalent hops, which can add two or more decades, and an error of 0.1 eV is 0.75 decades at 400 °C.", "one pair's passages over the highest saddle": {"100 °C": {"r²SCAN": -32.3, "PBEsol": -33.6, "RPBE": -28.5, "optB86b-vdW": -32.4}, "400 °C": {"r²SCAN": -12.2, "PBEsol": -12.9, "RPBE": -10.1, "optB86b-vdW": -12.3}, "800 °C": {"r²SCAN": -2.9, "PBEsol": -3.4, "RPBE": -1.6, "optB86b-vdW": -2.9}}}, "the lowest form, in r²SCAN": {"form": "The guest is on a site of Ti, 0.38 Å from its centre. Empty site: Ti (2.6 Å from the guest).", "guest's nearest atoms' distances, Å": {"N": [2.12, 2.12, 2.28, 2.29, 2.51, 2.51]}, "guest's Bader charge, e": 0.57, "guest's Bader volume, Å³": 13.2, "guest's moment, μB": 0.0, "relaxation volume, Å³": 3.7, "atoms around the guest (x y z from it, Å)": "N 0.01 -0.42 2.08; N 0.01 2.08 -0.42; N -2.25 -0.28 -0.28; N 2.26 -0.28 -0.28; N 0.01 -2.49 -0.28; N 0.01 -0.28 -2.49; Ti -2.08 -0.23 1.87; Ti -2.08 1.87 -0.23; Ti 2.10 1.86 -0.23; Ti 2.10 -0.23 1.86; Ti 0.01 -2.40 1.83; Ti 0.01 1.83 -2.40; Ti -2.09 -2.37 -0.27; Ti -2.09 -0.27 -2.37; Ti 2.11 -2.37 -0.27; Ti 2.11 -0.27 -2.37; Ti 0.01 -2.36 -2.36; N -2.16 1.84 1.84; N 2.17 1.84 1.84"}, "the highest saddle, in r²SCAN": {"on a hop in which": "an atom of Ti moves 2.91 Å", "that atom's nearest atoms' distances, Å": {"N": [1.85, 1.88, 2.07, 2.07]}, "guest's nearest atoms' distances, Å": {"N": [2.1, 2.16, 2.16, 2.39, 2.39, 2.6], "Ti": [2.47]}, "guest's Bader charge, e": 0.47, "guest's Bader volume, Å³": 12.6, "guest's moment, μB": 0.0, "relaxation volume, Å³": 9.3, "atoms around the guest (x y z from it, Å)": "N 0.20 0.20 -2.08; N -2.13 0.19 0.31; N 0.19 -2.13 0.31; N 0.31 2.35 0.35; N 2.35 0.31 0.35; Ti 1.19 1.18 1.82; N 0.00 0.00 2.60; Ti -1.98 0.18 -1.88; Ti 0.18 -1.98 -1.88; Ti -1.96 -1.96 0.29; Ti 0.19 2.31 -1.86; Ti 2.31 0.19 -1.86; Ti -1.91 2.29 0.35; Ti 2.29 -1.91 0.35; Ti -1.98 0.20 2.41; Ti 0.20 -1.98 2.41; N -1.93 -1.93 -1.84; Ti 2.45 2.45 0.12; N -1.92 2.29 -1.82; N 2.29 -1.92 -1.82"}, "path": {"about": "Energies here are r²SCAN's with the quicker settings, over form A, which is the lowest with the final ones. These hops can be repeated without end, and each round advances the guest by 1.5 Å along [1 0 -1] on average.", "forms": {"A": {"energy, eV": 0.0, "form": "The guest is on a site of Ti, 0.38 Å from its centre. Empty site: Ti (2.6 Å from the guest)."}}, "hops": [{"from": "A", "to": "A", "in which": "an atom of Ti moves 2.91 Å", "top, eV": 3.32}, {"from": "A", "to": "A", "in which": "the guest moves 2.24 Å", "top, eV": 0.59}]}, "run_times": ["r²SCAN relaxation of the perfect supercell, in our DFT code (128 atoms): 56 s on 16 vCPUs (AMD EPYC).", "r²SCAN single points at the full cutoff, on the fine mesh with a search for lower electronic states, and on the coarse mesh, in our DFT code, 7 runs (127 to 128 atoms): 344 to 825 s each on 32 vCPUs (AMD EPYC, Intel Xeon).", "single points in PBEsol, RPBE, optB86b-vdW, in our DFT code, 4 runs (127 to 128 atoms): 116 to 709 s each on 8 vCPUs (AMD EPYC).", "relaxations of a reference crystal or molecule in each functional, in our DFT code, 8 runs (1 to 2 atoms): 6 to 14 s each on 8 vCPUs (AMD EPYC).", "a search for forms and paths with the learned potential PET-OMat-S 1.0, which only proposes structures (127 atoms): 532 s on 8 vCPUs (AMD EPYC).", "a stretch of the search for the lowest path, which is many r²SCAN relaxations and elastic bands, in our DFT code (127 atoms): 2,010 s on 16 vCPUs (AMD EPYC).", "a search for forms and paths with the learned potential PET-MAD-S 1.6, which only proposes structures (127 atoms): 786 s on 8 vCPUs (AMD EPYC).", "a stretch of the search for the lowest path, which is many r²SCAN relaxations and elastic bands, in our DFT code (127 atoms): 120 s on one H100.", "single points in HSE06, in our DFT code (127 atoms): 48 s on one H200.", "a search for single sites' forms with the learned potential PET-OMat-S 1.0, which only proposes structures, 2 runs (127 to 128 atoms): 85 to 436 s each on 4 vCPUs (AMD EPYC).", "r²SCAN relaxations of one site, in our DFT code, 2 runs (127 to 128 atoms): 64 to 113 s each on 8 vCPUs (AMD EPYC)."]}